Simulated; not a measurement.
{"formula": "ZrS3", "space_group": "P2_1/m", "property": "relaxed structure and ground state", "method": {"name": "HSEsol", "program": "dft", "in_general": "The crystal is relaxed with density functional theory in a plane-wave PAW code, using HSEsol, a hybrid of PBEsol with a quarter of exact exchange at short range, with spin. DFT starts from a learned potential's guess (PET-MAD or PET-OMat) where that lies near the starting structure, and from the starting structure too where the guess goes far. A few collinear magnetic orders are tried wherever a moment survives, and the relaxation keeps the starting symmetry unless such an order lowers it. All this is at 0 K, for perfectly ordered crystals, without zero-point energy, spin–orbit coupling, a Hubbard U or long-range dispersion forces. Here r²SCAN relaxes each crystal first and searches its magnetic orders. HSEsol then relaxes it again on a coarser k-mesh, and its energy is corrected to the usual mesh by the change that r²SCAN shows between the two. In HSE06, where we tested it, that leaves an error of about 2 meV per atom in an insulator, and up to 20 in a metal. Where both functionals give a crystal no moments and a gap of over 0.15 eV, and r²SCAN shows that the coarser mesh displaces its structure, that is corrected in the same way.", "caveats": ["HSEsol keeps HSE06's screening length, which HSE06's authors chose partly by its agreement with 13 solids' measured band gaps, and this crystal may have been among them."]}, "structure": {"cell": {"a": 5.1, "b": 3.604, "c": 9.132, "beta": 97.37}, "sites": [["Zr", "2e", 0.2153, 0.25, 0.3487], ["S", "2e", 0.0256, 0.25, 0.8223], ["S", "2e", 0.6226, 0.25, 0.8222], ["S", "2e", 0.7377, 0.25, 0.4465]], "relaxed_in": "HSEsol", "starting_structure": "a calculated one from the Materials Project", "before_relaxation": {"space_group": "P2_1/m", "cell": {"a": 5.178, "b": 3.652, "c": 9.198, "beta": 97.42}, "sites": [["Zr", "2e", 0.2152, 0.25, 0.3482], ["S", "2e", 0.0234, 0.25, 0.8238], ["S", "2e", 0.6257, 0.25, 0.8241], ["S", "2e", 0.7379, 0.25, 0.4472]]}}, "values": {"volume_Å3_per_atom": 20.81, "density_g_per_cm3": 3.74, "formation_energy_eV_per_atom": -1.428, "band_gap_eV": 1.84, "least_direct_gap_eV": 1.93, "magnetic_order": "none"}, "notes_on_the_results": {"notes": ["Relaxed ZrS₃: space group P2_1/m, 8 atoms in the primitive cell, 20.81 Å³ per atom, 3.74 g/cm³", "Neighbours: Zr has 8 S (6 at 2.59 and 2 at 2.70 Å). S1 has 1 S at 2.06 Å and 2 Zr at 2.59 Å. S2 has 1 S at 2.06 Å and 2 Zr at 2.59 Å. S3 has 4 Zr (2 at 2.59 and 2 at 2.70 Å). The shortest Zr–Zr distance is 3.60 Å.", "The strongest bonds, judged by their lengths, form layers, and the shortest contact between those is S–S at 3.75 Å.", "Formation energy: −1.428 eV per atom, from ω-Zr (space group P6/mmm; HSEsol puts this form 12 meV per atom lower than hcp Zr) and orthorhombic S₈ (space group Fddd).", "Magnetism: no moments.", "r²SCAN had relaxed the crystal to 21.69 Å³ per atom.", "Band gap (HSEsol): 1.84 eV, indirect, from a point near k = (0.2, 0, −0.04) to the zone-boundary point k = (0, 0, 0.5). The least direct gap is 1.93 eV, at the zone-boundary point k = (0, 0, 0.5). On this structure r²SCAN's gap is 1.41 eV, and its least direct gap is 1.50 eV. Here k is in the reciprocal axes of the conventional cell."]}, "run_times": {"this_calculation": ["r²SCAN single point, 3 runs (8 atoms): from 5 s (32 k-points) to 7 s (252 k-points) on 4 vCPUs, summing to 18 s.", "r²SCAN relaxation (8 atoms, 60 k-points, 6 steps): 13 s on 4 vCPUs (AMD EPYC).", "r²SCAN relaxation (8 atoms, 210 k-points, 2 steps): 5 s on 16 vCPUs (AMD EPYC).", "HSEsol relaxation (8 atoms, 32 k-points, 7 steps): 2.1 min on 16 vCPUs (Intel Xeon).", "r²SCAN single point with band energies, 3 runs (8 atoms, 60 k-points): from 4 s (bands at 26 k-points) to 8 s (bands at 124 k-points) on 4 vCPUs (AMD EPYC), summing to 16 s.", "HSEsol single point with band energies (8 atoms, 96 k-points, bands at 4 k-points): 46 s on 16 vCPUs (AMD EPYC).", "Together these used 51 vCPU-minutes."]}}